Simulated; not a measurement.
{"formula": "BaCaCrF7", "space_group": "P2/c", "property": "surface energy and band edges", "of": {"face": "(1 1 1)", "termination": "4 F, with 3 F at 0.45 Å beneath it as cut"}, "method": {"name": "r²SCAN+U (U = 1 eV on Cr) on a slab, with HSE06 for the band edges that are marked so", "program": "dft", "known_error": "Magnets with a gap are untested, and on ten faces of other crystals ionisation energies were on average 0.8 eV too low in r²SCAN and 0.4 eV off in HSE06, and up to 1.7 and 1.1 too low. No slab in those tests had a U."}, "notes": ["The slab was started in the crystal's magnetic order, and no other was tried at the face.", "The band edges are the crystal's own, and leave out the face's states in the gap.", "The moments are sizes, for each element's outermost atoms, however deep those lie. Each is within a sphere whose radius is about 0.4 of its atom's shortest bond, so a change in that bond at the face changes the value by that alone.", "The cut breaks 9.0 Ba–F (2.66 to 3.09 Å), 5.1 Ca–F (2.24 to 2.43 Å) and 1.3 Cr–F (1.92 Å) bonds per nm², for the two new faces together.", "With a U, the d or f electrons at a face may have several states, and no other was sought.", "The slab is bare and stoichiometric. A learned potential (PET-OMat) chose its cut and starting positions, from which r²SCAN+U relaxed it, with its middle held. A reconstruction may have been missed.", "The remaining notes are on the crystal's structure and ground state.", "In our tests on five chlorides and bromides, the gap in r²SCAN with a U was up to 1.5 eV too narrow. We have tested no fluoride, whose gap may be several eV too narrow.", "r²SCAN+U can choose the wrong magnetic order, or give one to a crystal that really has none."], "caution": "The crystal's structure or ground state is in some doubt; see the notes after the results.", "values": {"surface_energy_J_per_m2": 0.49, "ionisation_energy_eV": 7.01, "electron_affinity_eV": 2.83, "ionisation_energy_hse06_eV": 8.17, "electron_affinity_hse06_eV": 2.24, "gap_at_face_eV": 2.26, "filled_surface_states_above_valence_top_eV": 0.59, "empty_surface_states_below_conduction_bottom_eV": 1.33, "tensile_surface_stress_averaged_over_directions_N_per_m": 0.9, "outer_atoms_move_out_from_slab_middle_A": {"F": -0.08}, "moment_within_spheres_of_topmost_atoms_μB": {"Cr": 2.33}, "their_moment_within_spheres_in_the_crystal_μB": {"Cr": 2.36}}, "structure": {"cell": {"a": 5.409, "b": 5.429, "c": 19.609, "beta": 103.84}, "sites": [["Ba", "4g", 0.1825, 0.2413, 0.4316], ["Ca", "2e", 0, 0.6746, 0.25], ["Ca", "2f", 0.5, 0.2062, 0.25], ["Cr", "4g", 0.3159, 0.2238, 0.6195], ["F", "4g", 0.0055, 0.2845, 0.9436], ["F", "4g", 0.1487, 0.0235, 0.6774], ["F", "4g", 0.2352, 0.3699, 0.3093], ["F", "4g", 0.2502, 0.4973, 0.675], ["F", "4g", 0.3417, 0.0563, 0.0632], ["F", "4g", 0.3733, 0.1307, 0.8155], ["F", "4g", 0.4683, 0.4091, 0.5605]], "relaxed_in": "r²SCAN+U (U = 1 eV on Cr)", "starting_structure": "a calculated one from the Materials Project", "slab": {"atoms": 200, "thickness_A": 17.9, "surface_cell": {"a": 7.66, "b": 20.35, "gamma": 91.5}}}, "ground_state": {"method": "r²SCAN+U", "program": "dft", "energy_above_hull_meV_per_atom": 2, "magnetic_order": "ferromagnetic", "kind_of_order_is_decided_in_this_method": false}, "notes_on_the_results": {"notes": ["Another cut of this face gives 0.54 J/m².", "The remaining notes are on the crystal's structure and ground state.", "The magnetic order is undecided, since the lowest states are too close to rank with confidence.", "The gap depends on the order: in r²SCAN+U and on the same k-points, another state, with opposed spins and no net moment, has a gap that is 0.07 eV wider."]}, "run_times": {"this_property": ["The learned potential PET-OMat, first guess at the structure, which DFT may not use (40 atoms): 14 s on 4 vCPUs (AMD EPYC).", "The learned potential PET-OMat, screening and relaxations of candidate slabs, 5 runs: from 17 s (at most 96 atoms) to 21 min (at most 200 atoms, 8 faces) on 16 vCPUs (AMD EPYC), summing to 36 min.", "r²SCAN+U relaxation in a fixed cell, 8 runs (spin-polarised, cell with vacuum): from 32 s (40 atoms, 9 k-points, 5 steps) to 5.5 min (200 atoms, 3 k-points, 6 steps) on 16 vCPUs (AMD EPYC), summing to 22 min.", "r²SCAN+U single point, 15 runs (spin-polarised): from 20 s (40 atoms, 21 k-points) to 3.5 min (200 atoms, 3 k-points, cell with vacuum) on 16 vCPUs (AMD EPYC), summing to 22 min.", "r²SCAN+U single point with band energies, 6 runs (spin-polarised): from 15 s (40 atoms, 12 k-points, bands at 1 k-point) to 14 min (200 atoms, 3 k-points, bands at 11 k-points, cell with vacuum) on 16 vCPUs, summing to 36 min.", "HSE06 single point with band energies (40 atoms, 12 k-points, bands at 3 k-points, spin-polarised): 53 s on 32 vCPUs (AMD EPYC).", "HSE06 single point, 4 runs (spin-polarised, cell with vacuum): from 1.8 min (40 atoms, 9 k-points) to 10 min (120 atoms, 2 k-points) on 16 vCPUs (AMD EPYC), summing to 27 min.", "Together these used 39 vCPU-hours.", "These runs were for 4 cuts of its faces together."]}}